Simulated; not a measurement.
{"formula": "W3Te2Se4", "space_group": "P-6m2", "property": "Raman spectrum", "method": {"name": "harmonic modes at Γ, from force constants by displacements in r²SCAN+rVV10, and Born charges and Raman tensors by perturbation theory in r²SCAN, with Placzek's formula for a powder's areas at 532 nm and 300 K, off resonance", "program": "The DFT code, with our own scripts for the modes, their symmetries and their areas", "known_error": "In our tests on 40 insulators, half of 110 measured Raman lines were met within 1.4%, and nine in ten within 7%; the line of largest area was the one that is measured strongest in 8 of 10 crystals (whose spectra we took from memory), and no efficiency was set against a measured one."}, "notes": ["Strongest means of largest area. Widths aren't calculated, and a narrow line may stand taller.", "Only a few kinds of bond are examined in naming a mode's motion, so it may also stretch others.", "Polar modes are given at their transverse frequencies, with only the Raman area that is scattered within about 15 cm⁻¹ of those. Their longitudinal and oblique waves scatter at other frequencies, and are left out of the lines, the total and the shares.", "Stability away from Γ wasn't calculated.", "The values leave out spin–orbit coupling.", "The remaining notes are on the crystal's structure and ground state.", "Without spin–orbit coupling, a narrow gap in r²SCAN+rVV10 of a compound of Sb, Te, Hg or Tl can be too wide as well as too narrow.", "With spin–orbit coupling a gap in r²SCAN+rVV10 is usually too narrow, so it needn't be nearer the real one than the gap without."], "caution": "Some of these results are doubtful; see the notes after them.", "values": {"lines_allowed_by_symmetry": 12, "strongest_line_cm-1": 184, "strongest_line_percent_of_area": 73, "strongest_line_efficiency_1e-9_per_cm_per_sr": 6300, "total_efficiency_1e-9_per_cm_per_sr": 8500, "lines": [{"frequency_cm-1": 6, "symmetry": "E″", "area_percent_of_strongest": null, "kinetic_energy_and_motion": "W 54%, Se 46%"}, {"frequency_cm-1": 19, "symmetry": "E′", "area_percent_of_strongest": null, "kinetic_energy_and_motion": "W 47%, Te 35%, Se 18%"}, {"frequency_cm-1": 29, "symmetry": "A1′", "area_percent_of_strongest": null, "kinetic_energy_and_motion": "W 54%, Se 46%"}, {"frequency_cm-1": 125, "symmetry": "E″", "area_percent_of_strongest": "<1", "kinetic_energy_and_motion": "Te 100%"}, {"frequency_cm-1": 171, "symmetry": "E″", "area_percent_of_strongest": "<1", "kinetic_energy_and_motion": "Se 100%; stretches W–Se"}, {"frequency_cm-1": 172, "symmetry": "E′", "area_percent_of_strongest": "<1", "kinetic_energy_and_motion": "Se 100%; stretches W–Se"}, {"frequency_cm-1": 184, "symmetry": "A1′", "area_percent_of_strongest": 100, "kinetic_energy_and_motion": "Te 100%; stretches W–Te"}, {"frequency_cm-1": 202, "symmetry": "E′", "area_percent_of_strongest": "<1", "kinetic_energy_and_motion": "W 58%, Te 42%; stretches W–Te"}, {"frequency_cm-1": 242, "symmetry": "E″", "area_percent_of_strongest": "<1", "kinetic_energy_and_motion": "Se 54%, W 46%; stretches W–Se"}, {"frequency_cm-1": 242, "symmetry": "E′", "area_percent_of_strongest": 15, "kinetic_energy_and_motion": "Se 54%, W 46%; stretches W–Se"}, {"frequency_cm-1": 251, "symmetry": "A1′", "area_percent_of_strongest": 20, "kinetic_energy_and_motion": "Se 100%; stretches W–Se"}, {"frequency_cm-1": 302, "symmetry": "A1′", "area_percent_of_strongest": "<1", "kinetic_energy_and_motion": "Se 54%, W 46%; stretches W–Se"}], "optical_modes_by_where_symmetry_allows_them": {"Raman": "4A1′ + 4E″", "infrared": "4A2″", "Raman and infrared": "4E′"}, "mean_electronic_permittivity": 12.41}, "structure": {"cell": {"a": 3.373, "c": 20.91}, "sites": [["W", "1a", 0, 0, 0], ["W", "2h", "1/3", "2/3", 0.3295], ["Te", "2h", "1/3", "2/3", 0.0893], ["Se", "2g", 0, 0, 0.251], ["Se", "2g", 0, 0, 0.4079]], "relaxed_in": "r²SCAN+rVV10", "starting_structure": "a calculated one from the Alexandria database"}, "ground_state": {"method": "r²SCAN+rVV10", "program": "dft", "energy_above_hull_meV_per_atom": 50, "magnetic_order": "none"}, "notes_on_the_results": {"notes": ["Its lines under 50 cm⁻¹ aren't counted among the strongest, in the shares or in the efficiencies. They lie close to the laser's own line, and their areas go nearly as the inverse square of an unsure frequency. As calculated, and in percent of the strongest line above 50 cm⁻¹, those areas are 13 at 6, 4 at 19 and 4 at 29 cm⁻¹.", "In the vibration at 184 cm⁻¹, with the largest move of an atom taken as 0.1 Å, the first-order changes of length include +0.07 Å for W–Te (2.70 Å long).", "For the three strongest lines above 50 cm⁻¹, the sites with at least 15% of the kinetic energy are: Te (100%) in the A1′ line at 184 cm⁻¹; Se1 (51%) and Se2 (49%) in the A1′ line at 251 cm⁻¹; W2 (46%), Se2 (27%) and Se1 (27%) in the E′ line at 242 cm⁻¹. An element's sites are numbered in the structure's order.", "With a least direct gap of only 0.81 eV in r²SCAN+rVV10, the Raman strengths are rough, and in our test a gap of 1.2 eV gave ZnO the wrong strongest line. They grow fast as a gap narrows, so any error in the gap shows in them, and a laser of 2.33 eV that is near the real gap, or above it, gives other strengths, by resonance.", "The lowest frequency is too near zero to tell whether the crystal would distort, since for such a vibration a real one under 20 cm⁻¹ can't be told from an imaginary one.", "The remaining notes are on the crystal's structure and ground state.", "In a separate calculation of its elastic constants at 0 K, a strain lowered the structure's energy, so it came out mechanically unstable. These values are for it undistorted."]}, "run_times": {"this_property": ["r²SCAN+rVV10 finite-difference Γ-point phonons with their ground state (9 atoms, 162 k-points): 71 s on 16 vCPUs (Intel Xeon).", "r²SCAN DFPT permittivity and Born charges with their ground state (9 atoms, 162 k-points, further k-points of its own for the field's response): 37 s on 16 vCPUs (AMD EPYC).", "r²SCAN DFPT Raman tensors and χ⁽²⁾ with their ground state (9 atoms, 98 k-points, 588-point k-mesh for the density and further k-points of its own for the field's response): 15 min on 16 vCPUs (Intel Xeon).", "Together these used 4.4 vCPU-hours."]}}